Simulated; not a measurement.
{"formula": "Ca2EuAsCl3", "space_group": "P4/mmm", "property": "Bader charges", "method": {"name": "r²SCAN+rVV10, with Bader's analysis of the density", "program": "our DFT code", "known_error": "In our tests on over 100 crystals, our DFT code's and VASP's mean charges of an element differed by 0.01 e in the median, and by about 0.3 e at most, in perchlorates, where our DFT code's match a calculation with all the electrons."}, "notes": ["A Bader charge is not an oxidation state: in a salt it's usually smaller, and in an alloy it also counts how the atoms share the space.", "Our own script averages the atoms' charges, and gives any maximum of the density on a bond between two like atoms of a non-metal or metalloid to those atoms.", "Electrons between the atoms, as in an electride, count as an atom's unless the density has a maximum there.", "The remaining notes are on the crystal's structure and ground state.", "r²SCAN can make the volume of a compound of divalent Eu 5% too small."], "caution": "The crystal's structure or ground state is in some doubt; see the notes after the results.", "values": {"mean_charges_e": {"Ca": 1.51, "Eu": 1.47, "As": -1.96, "Cl": -0.85}, "mean_basin_volumes_Å3": {"Ca": 14.2, "Eu": 20.0, "As": 40.6, "Cl": 34.4}}, "structure": {"cell": {"a": 5.759, "c": 5.87}, "sites": [["Ca", "2e", 0, 0.5, 0.5], ["Eu", "1a", 0, 0, 0], ["As", "1b", 0, 0, 0.5], ["Cl", "1d", 0.5, 0.5, 0.5], ["Cl", "2f", 0, 0.5, 0]], "relaxed_in": "r²SCAN+rVV10", "starting_structure": "a calculated one from the Open Quantum Materials Database"}, "ground_state": {"method": "r²SCAN+rVV10", "program": "our DFT code", "energy_above_hull_meV_per_atom": 22, "magnetic_order": "ferromagnetic", "kind_of_order_is_decided_in_this_method": false}, "notes_on_the_results": {"notes": ["The remaining notes are on the crystal's structure and ground state.", "The magnetic order is undecided, since the lowest states are too close to rank with confidence.", "The gap depends on the order: in r²SCAN+rVV10 and on the same k-points, another state, with opposed spins and no net moment, has a gap of 0.25 eV.", "r²SCAN puts europium's filled 4f states too high, which often closes a gap, and then makes its magnetic order unreliable. In that functional the crystal's electrons nearly fill whole bands, so the real one may well be a semiconductor.", "r²SCAN+rVV10 can choose the wrong magnetic order in a metal."]}, "run_times": {"this_property": ["Our DFT code, r²SCAN+rVV10 single point with Bader charges (7 atoms, 432 k-points, spin-polarised): 34 s on 16 vCPUs (Intel Xeon)."]}}